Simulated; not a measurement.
{"formula": "Cs2NaMoBr6", "space_group": "Fm-3m", "property": "refractive index and optical absorption", "method": {"name": "r²SCAN+U+rVV10 by independent particles, moved to HSE06's gap, without excitons, local fields, phonons or spin–orbit coupling", "program": "dft", "known_error": "We have no test on magnets, and in our tests on 54 other crystals with direct gaps over 1.2 eV, it missed the refractive index measured below the gap by 3% on average."}, "notes": ["In a magnet one shift for all transitions is crude, and those within an ion's own shell, which colour many such crystals, are missing. Its magnetic order, with its orbitals, has less symmetry than the given structure, and so adds to any difference between polarisations. Domains, or warmth, would average that part out.", "The onsets share the error of HSE06's gap. In our one test on a magnet of a 4d or 5d metal HSE06's gap was about 2 eV wider than the measured one, and in 44 magnetic insulators of 3d metals it missed by 0.7 eV on average.", "The remaining notes are on the crystal's structure and ground state.", "r²SCAN+U+rVV10 can choose the wrong magnetic order, or give one to a crystal that really has none."], "caution": "Some of these results are doubtful; see the notes after them.", "structure": {"cell": {"a": 10.935}, "sites": [["Cs", "8c", 0.25, 0.25, 0.25], ["Na", "4a", 0, 0, 0], ["Mo", "4b", 0.5, 0.5, 0.5], ["Br", "24e", 0.2607, 0, 0]], "relaxed_in": "r²SCAN+U+rVV10 (U = 2.7 eV on Mo)", "starting_structure": "a calculated one from the Materials Project"}, "values": {"refractive_index_at_long_wavelengths": 1.89, "electronic_permittivity": 3.56, "refractive_index_at_589_nm": 1.95, "abbe_number": 20, "onset_of_direct_absorption_at_1_per_μm_eV": 3.73, "onset_above_band_gap_eV": 0.63, "onset_of_direct_absorption_at_10_per_μm_eV": 4.15, "direct_absorption_at_589_nm_per_μm": 0, "efficiency_of_an_ideal_solar_cell_0.5_μm_thick_by_direct_absorption_percent": 0.6}, "ground_state": {"method": "r²SCAN+U+rVV10", "program": "dft", "energy_above_hull_meV_per_atom": 0, "magnetic_order": "antiferromagnetic"}, "notes_on_the_results": {"notes": ["Every transition is moved up by 0.16 eV, which makes the least direct gap 3.10 eV, as in HSE06. That is also its band gap.", "The transition across r²SCAN+U+rVV10's least direct gap is forbidden or nearly so: its Kane energy 2|p|²/m is under 0.01 eV. The first transition at that point whose mean Kane energy is 1 eV or more lies 0.84 eV higher.", "Direct absorption that is under 1 per μm, but can still matter in a thick piece, begins at the least direct gap of 3.10 eV.", "Some polarisation reaches 1 per μm at 3.69 eV, and at 3.89 eV all of them do, a spread of 0.20 eV. In between, the strongest absorption falls back to 1.4 per μm, at 3.89 eV.", "Up to 10 eV, the mean ε₂, smoothed by 0.1 eV, has peaks of 2.1 at 4.4 eV, 4.1 at 5.7 eV and 4.3 at 7.9 eV.", "Sunlight (AM1.5G) offers 1.3 mA/cm² above the band gap of 3.10 eV, of which a film 500 nm thick on a mirror, with no reflection at its front, absorbs 0.2. With only the radiative loss of a perfect absorber with that gap, a film's efficiency would be 0.6%.", "The order of its spins splits polarisations that the given structure makes alike, so the spread of the onsets is unsure, and the birefringence may owe something to that order.", "The remaining notes are on the crystal's structure and ground state.", "The gap in r²SCAN+U+rVV10 may be too narrow, but a U on Mo or W can also open a gap in a crystal that is really a metal."]}, "run_times": {"this_property": ["HSE06 single point with band energies (20 atoms, 18 k-points, bands at 5 k-points, spin-polarised): 33 s on 32 vCPUs (AMD EPYC).", "PBEsol+U single point (20 atoms, 4 k-points, spin-polarised): 14 s on 4 vCPUs (Intel Xeon Platinum 8488C).", "HSE06 single point (20 atoms, 18 k-points, spin-polarised): 1.8 min on 32 vCPUs (AMD EPYC).", "r²SCAN+U+rVV10 single point with independent-particle optics (20 atoms, 64 k-points, 206 bands, k·p interpolation between the k-points, spin-polarised): 77 s on 16 vCPUs (AMD EPYC).", "r²SCAN+U+rVV10 single point with independent-particle optics (20 atoms, 64 k-points, 1 k-point for the optics, 56 empty bands, spin-polarised): 2.2 min on 4 vCPUs (Intel Xeon 6975P-C).", "Together these used 1.7 vCPU-hours."]}}